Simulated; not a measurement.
{"formula": "Y2TaNbGe2", "space_group": "P-4m2", "property": "magnetic ground state among collinear orders", "method": {"name": "r²SCAN", "program": "dft", "known_error": "On metals with no moment on V to Ni or in an f shell in our tests, it told rightly whether a magnet has a net moment or is an antiferromagnet in 4 of 7, gave moments to 7 of 18 that have no magnetic order, and made weak magnets' moments several times too large. Its competing phases and elements may have used any of our builds. Put on one zero, their energies agreed within 0.13 meV per atom in nine of ten, but about one magnetic run in fifty ended in another state."}, "notes": ["The moments are spins alone, and a site's is that within a sphere whose radius is about 0.4 of its atom's shortest bond.", "The values with spin–orbit coupling rest on a further run, with no atom moved and the spins started along c. All the others leave it out.", "The polarisation is averaged over about 0.1 eV.", "r²SCAN can give a metal moments that are too large, or that the real one lacks, and can choose the wrong order."], "caution": "Some of these results are doubtful; see the notes after them.", "values": {"magnetic_order": "ferromagnetic", "kind_of_order_is_decided_in_this_method": true, "net_moment_μB_per_formula_unit": 1.36, "magnetisation_T": 0.12, "site_moments_μB": {"Y": 0.23, "Ta": 0.05, "Nb": 0.06}, "spin_polarisation_at_fermi_level_percent": 37, "with_spin_orbit": {"sizes_of_spin_moments_μB": {"Y": 0.22}, "net_spin_moment_μB_per_formula_unit": 1.3}, "without_it_on_the_same_k_points": {"sizes_of_spin_moments_μB": {"Y": 0.22}, "net_spin_moment_μB_per_formula_unit": 1.31}, "list_of_orders": [{"order": "parallel spins", "energy_meV_per_magnetic_atom": 0}, {"order": "spins opposed in all of the Y–Y pairs at 6.25 Å", "energy_meV_per_magnetic_atom": 6.2}, {"order": "no moments", "energy_meV_per_magnetic_atom": 102}]}, "structure": {"cell": {"a": 4.009, "c": 7.897}, "sites": [["Y", "2g", 0, 0.5, 0.3527], ["Ta", "1a", 0, 0, 0], ["Nb", "1b", 0.5, 0.5, 0], ["Ge", "2g", 0, 0.5, 0.7582]], "relaxed_in": "r²SCAN", "starting_structure": "a calculated one from the Open Quantum Materials Database"}, "ground_state": {"method": "r²SCAN", "program": "dft", "energy_above_hull_meV_per_atom": 4}, "notes_on_the_results": {"notes": ["By their coarse meshes of k-points, the list's energies can be several meV off.", "This is the lowest state found from eight collinear starts. The list's distances and energies, per Y, are from rougher runs with fewer k-points, on the structure relaxed from parallel spins. With the full k-points, and relaxed only where that promised a gain, the best other state lies 9.1 meV per Y higher."]}}